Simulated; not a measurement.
{"formula": "Au2ZnAl2", "space_group": "Pmmn", "property": "electric field gradients and quadrupole couplings", "method": {"name": "r²SCAN", "program": "dft", "known_error": "These runs use's own PAW data, which differ from the ground state's."}, "notes": ["The gradients are for atoms at rest. Vzz is the tensor's principal value of largest size. A coupling is the size of eQVzz/h, for the isotope's tabulated quadrupole moment Q (Stone, IAEA, INDC(NDS)-0833, 2021). A site's number counts its element's sites in the structure's order.", "Spin–orbit coupling is left out, which can move the gradients at and beside Au. In our tests it moved some heavy elements' by next to nothing, and Bi's in Bi₂Se₃ by over half."], "caution": "Some of these results are doubtful; see the notes after them.", "structure": {"origin_choice": 2, "cell": {"a": 4.316, "b": 4.324, "c": 9.22}, "sites": [["Au", "2a", 0.25, 0.25, 0.0146], ["Au", "2a", 0.25, 0.25, 0.6545], ["Zn", "2b", 0.25, 0.75, 0.8132], ["Al", "2b", 0.25, 0.75, 0.1821], ["Al", "2b", 0.25, 0.75, 0.5014]], "relaxed_in": "r²SCAN", "starting_structure": "a calculated one from the Alexandria database"}, "values": {"sites": {"Au1": {"Vzz_1e21_V_per_m2": 1.73, "asymmetry": 0.33, "Vzz_axis": "along c", "isotope": "197Au", "quadrupole_coupling_size_MHz": 22.8, "highest_NQR_line_MHz": 11.6}, "Au2": {"Vzz_1e21_V_per_m2": 9.55, "asymmetry": 0.34, "Vzz_axis": "along c", "isotope": "197Au", "quadrupole_coupling_size_MHz": 126, "highest_NQR_line_MHz": 64.4}, "Zn": {"Vzz_1e21_V_per_m2": 2.54, "asymmetry": 0.8, "isotope": "67Zn", "quadrupole_coupling_size_MHz": 7.49, "highest_NQR_line_MHz": 2.05}, "Al1": {"Vzz_1e21_V_per_m2": 1.43, "asymmetry": 0.72, "isotope": "27Al", "quadrupole_coupling_size_MHz": 5.06, "highest_NQR_line_MHz": 1.4}, "Al2": {"Vzz_1e21_V_per_m2": -0.29, "asymmetry": 0.13, "isotope": "27Al", "quadrupole_coupling_size_MHz": 1.02, "highest_NQR_line_MHz": 0.304}}}, "ground_state": {"method": "r²SCAN", "program": "dft", "energy_above_hull_meV_per_atom": 20, "magnetic_order": "none"}, "notes_on_the_results": {"notes": ["At Au1, a coarser mesh of k-points changes the gradient by 25%.", "By Löwdin's projections in the DFT code, Au1's d orbitals hold 9.68 electrons, and dxy + dx²−y² − (dxz + dyz)/2 − dz² is +0.01, with z along the axis of Vzz; Au2's d orbitals hold 9.56 electrons, and dxy + dx²−y² − (dxz + dyz)/2 − dz² is −0.01, with z along the axis of Vzz. These counts move charge from anions to cations, so they compare only between sites with like neighbours, and to about 0.03 electron. A positive imbalance makes Vzz more positive, but uneven p orbitals, which aren't counted, often outweigh it.", "The gradient at Au1 and Au2 is less sure than the known error says. Those of linear gold(I) were 11 to 38% too small, and those of square-planar gold(III) up to 1.9 mm/s off, most of all where the measured one is near zero.", "At Zn, Al1 and Al2, a coarser mesh of k-points may change the gradient by up to a quarter, or by 0.04 × 10²¹ V/m² where it is small.", "Where the asymmetry is near 1, Vzz's sign and axis say little."]}, "run_times": {"this_property": ["r²SCAN single point with electric field gradients (10 atoms, 2,310 k-points): 3.0 min on 4 vCPUs (Intel Xeon).", "r²SCAN single point with electric field gradients on a coarser k-mesh as a check (10 atoms, 1,100 k-points): 35 s on 4 vCPUs (Intel Xeon).", "r²SCAN single point (10 atoms, 512 k-points): 36 s on 4 vCPUs (AMD EPYC).", "Together these used 17 vCPU-minutes."]}}